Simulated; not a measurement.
{"formula": "Ca3Zn2Ge4", "space_group": "C2/m", "property": "optical response and colour of a metal", "method": {"name": "r²SCAN", "program": "dft", "known_error": "In our tests on 21 metals, its reflectance near 633 nm missed the measured one by 4 percentage points in the median, but by 19 to 28 in copper, TiN and AuAl₂, and in an earlier test by 38 in VN."}, "notes": ["The spectrum is that of independent particles, without local fields or spin–orbit coupling. The free electrons' damping isn't calculated, but taken as 0.1 eV. The transitions between bands are smeared by 0.1 eV, and their lifetimes, which would smooth peaks and dips, are left out.", "A reflectance is a flat surface's at normal incidence, and the colour is that of its mirror reflection in daylight. They and ε are means over polarisations. The film is free-standing and has that mean ε, and the sunlight is AM1.5G. The sphere is far smaller than the wavelength, and a value for a range is a mean over photon energy.", "The lowest plasmon is taken as the first energy at which ε₁ rises through zero with an ε₂ under 2, or under 5 if that zero is sharp. The strongest peak of energy loss can lie far higher. Over 8 eV ε₁ often grazes zero, so the plasmon can be many eV wide, and another zero could have counted. Its energy hasn't been tested against measurement."], "values": {"unscreened_plasma_energy_of_free_electrons_eV": 2.86, "least_unscreened_plasma_energy_over_polarisations_eV": 1.92, "polarisation_of_plasmon_and_onset": "in the direction in which the crystal conducts best", "lowest_plasmon_eV": 14.1, "interband_onset_eV": null, "reflectance_percent": {"450 nm": 55, "550 nm": 46, "633 nm": 47, "650 nm": 47}, "permittivity_at_633_nm": {"ε1": 13, "ε2": 19}, "interband_ε2": {"0.5 eV": 12, "0.75 eV": 9.8, "1 eV": 9.6, "1.25 eV": 13, "1.5 eV": 14, "2 eV": 19, "3 eV": 22, "5 eV": 6.9}, "colour_CIELAB": {"L*": 75, "a*": 2, "b*": -7, "C*": 7}, "sunlight_absorbed_by_an_opaque_piece_percent": 53, "daylight_through_a_10_nm_film_percent": 22, "width_of_hyperbolic_range_eV": 0.0, "absorption_of_a_small_sphere_in_water_um2_per_um3": {"400 to 700 nm": 8.8, "700 to 1350 nm": 3.5}, "mean_interband_ε2_from_800_to_2500_nm": 11}, "structure": {"cell": {"a": 11.207, "b": 4.218, "c": 8.298, "beta": 103.83}, "sites": [["Ca", "2a", 0, 0, 0], ["Ca", "4i", 0.3834, 0, 0.3012], ["Zn", "4i", 0.3067, 0, 0.6331], ["Ge", "4i", 0.079, 0, 0.4017], ["Ge", "4i", 0.2927, 0, 0.9358]], "relaxed_in": "r²SCAN", "starting_structure": "a calculated one from the Alexandria database"}, "ground_state": {"method": "r²SCAN", "program": "dft", "energy_above_hull_meV_per_atom": 47, "magnetic_order": "none"}, "notes_on_the_results": {"notes": ["The free electrons' plasma energy is 2.86 eV (3.3 at 32° from a, 3.1 along b and 1.9 at 46° from c). The plasmon is given for light polarised in the direction in which the crystal conducts best. That polarisation's ε₁ first rises through zero at 0.68 eV, but with an ε₂ of 18 that is too damped to count as a plasmon. The lowest zero that is sharp, or has little loss, is the plasmon at 14.10 eV.", "Up to 8 eV, the mean ε₂ of the transitions between bands has a local peak of 25 at 2.7 eV. For light polarised in the direction in which the crystal conducts best, the ε₂ of the transitions between bands is already over 1 at 0.3 eV, the lowest energy that is looked at, so no onset is given. A clear window, in which it stays under 1 just above the plasmon, is looked for only where the plasmon lies under 5 eV.", "At 633 nm, depending on the polarisation, the reflectance runs from 44 to 52%, a contrast of 8 points.", "The absorption of a small sphere of it in water has no strong, clear peak between 0.5 and 5 eV, but rises to 76 μm² per μm³ by 5 eV. The sphere's plasmon needs ε₁ near −3.5 and a small ε₂.", "From 2.71 eV to 3.46 eV, ε₁ is negative for one polarisation and positive for another, and that is the widest of several such stretches. But to count as hyperbolic it has to be larger in size than ε₂ in both, and no such range is 0.05 eV wide. Within that stretch it comes nearest at 3.13 eV, where ε is −6.6 + 20i at 29° from a and 5.7 + 18i at 43° from c."]}, "run_times": {"this_property": ["r²SCAN single point with independent-particle optics (9 atoms, 300 k-points, 150-point k-mesh for the optics, 126 bands, k·p interpolation between the k-points): 3.3 min on 4 vCPUs (AMD EPYC)."]}}